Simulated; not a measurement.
{"formula": "LiMnVF6", "space_group": "P4_2nm", "property": "magnetic ground state among collinear orders", "method": {"name": "r²SCAN+U (U = 1.7 eV on Mn and 1 eV on V)", "program": "dft", "known_error": "On oxides and halides with a U in our tests, it told rightly whether a magnet has a net moment or is an antiferromagnet in 158 of 184, missed measured ordered moments by 0.3 μB on average, and gave an order to 10 of 11 that really have none."}, "notes": ["The moments are spins alone, and a site's is that within a sphere whose radius is about 0.4 of its atom's shortest bond.", "A label such as F2 counts that element's sites, in the structure's order.", "A real form can lie above another if it is made at high pressure or temperature. DFT can also misrank two forms, as r²SCAN puts rutile above anatase, and hcp Co above bcc.", "In our tests on five chlorides and bromides, the gap in r²SCAN with a U was up to 1.5 eV too narrow. We have tested no fluoride, whose gap may be several eV too narrow."], "caution": "Some of these results are doubtful; see the notes after them.", "values": {"magnetic_order": "antiferromagnetic", "kind_of_order_is_decided_in_this_method": true, "net_moment_μB_per_formula_unit": 0.0, "site_moments_μB": {"Mn": [4.23, -4.23], "V": [1.53, -1.53], "F2": [0.04, -0.04]}, "list_of_orders": [{"order": "the ground state's order (spins opposed in none of the Mn–V pairs at 3.14 Å, all at 3.69 Å and none at 6.26 Å)", "energy_meV_per_magnetic_atom": -3.8}, {"order": "Mn opposed to V (spins opposed in all of the Mn–V pairs at 3.14 Å, all at 3.69 Å and all at 6.26 Å)", "energy_meV_per_magnetic_atom": -3.2}, {"order": "spins opposed in none of the Mn–V pairs at 3.14 Å, half at 3.69 Å and none at 6.26 Å", "energy_meV_per_magnetic_atom": -2.0}, {"order": "spins opposed in none of the Mn–V pairs at 3.14 Å, half at 3.69 Å and all at 6.26 Å", "energy_meV_per_magnetic_atom": -2.0}, {"order": "parallel spins", "energy_meV_per_magnetic_atom": 0}]}, "structure": {"cell": {"a": 4.722, "c": 9.403}, "sites": [["Li", "2a", 0, 0, 0], ["Mn", "2a", 0, 0, 0.334], ["V", "2a", 0, 0, 0.6678], ["F", "4c", 0.1885, 0.1885, 0.8274], ["F", "4c", 0.1965, 0.1965, 0.5129], ["F", "4c", 0.2108, 0.2108, 0.165]], "relaxed_in": "r²SCAN+U (U = 1.7 eV on Mn and 1 eV on V)", "starting_structure": "a measured one from the Crystallography Open Database"}, "ground_state": {"method": "r²SCAN+U", "program": "dft", "energy_above_hull_meV_per_atom": 8}, "notes_on_the_results": {"notes": ["By their coarse meshes of k-points, the list's energies can be several meV off.", "The crystal lies 8 meV per atom above another structure of this formula, a measured one (COD 4030184) in space group P321.", "Spins are parallel out to 3.14 Å, and opposed in all of the Mn–V pairs at 3.69 Å and in none of the Mn–Mn pairs at 4.72 Å. The spins form alternating (100) layers, 2.4 Å apart.", "This is the lowest state found from 15 collinear starts. The list's distances and energies, per Mn or V atom, are from rougher runs with fewer k-points, on the structure relaxed from parallel spins. With the full k-points, and relaxed only where that promised a gain, this state lies 3.8 meV per Mn or V atom below parallel spins. The list leaves out further states, from −1.5 up.", "The electrons with a U may settle in several states, and this is the lowest that a search found in this cell."]}}